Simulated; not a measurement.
{"formula": "Re2Al", "space_group": "I4/mmm", "property": "relaxed structure and ground state", "method": {"name": "vdW-DF-cx", "program": "VASP 6.6.1", "in_general": "The crystal is relaxed with density functional theory in VASP, a plane-wave PAW code, using vdW-DF-cx, a nonlocal van der Waals functional, with spin. DFT starts from a learned potential's guess (PET-MAD or PET-OMat) where that lies near the starting structure, and from the starting structure too where the guess goes far. A few collinear magnetic orders are tried wherever a moment survives, and the relaxation keeps the starting symmetry unless such an order lowers it. All this is at 0 K, for perfectly ordered crystals, without zero-point energy, spin–orbit coupling or a Hubbard U. VASP gives the energies, forces and stresses, and our own optimiser moves the atoms and the cell, with the stress corrected for the finite cutoff."}, "structure": {"cell": {"a": 2.977, "c": 9.596}, "sites": [["Re", "4e", 0, 0, 0.331], ["Al", "2a", 0, 0, 0]], "relaxed_in": "vdW-DF-cx", "starting_structure": "a calculated one from the Materials Project", "before_relaxation": {"space_group": "I4/mmm", "cell": {"a": 2.994, "c": 9.54}, "sites": [["Re", "4e", 0, 0, 0.331], ["Al", "2a", 0, 0, 0]]}}, "values": {"volume_Å3_per_atom": 14.17, "density_g_per_cm3": 15.6, "formation_energy_eV_per_atom": -0.238, "band_gap_eV": 0.0, "magnetic_order": "none"}, "notes_on_the_results": {"notes": ["Relaxed Re₂Al: space group I4/mmm, 3 atoms in the primitive cell, 14.17 Å³ per atom, 15.60 g/cm³", "Neighbours: Re has 9 Re (4 at 2.62, 4 at 2.98 and 1 at 3.24 Å) and 4 Al at 2.66 Å [1 more Al at 3.18 Å]. Al has 8 Re at 2.66 Å and 4 Al at 2.98 Å.", "Formation energy: −0.238 eV per atom, from hcp Re (space group P6_3/mmc) and fcc Al (space group Fm-3m).", "Magnetism: no moments. No lower state came from starting with parallel or opposed spins.", "Band gap (vdW-DF-cx): none, so it is a metal. The density of states at the Fermi level, averaged over about 0.1 eV, is 0.46 per eV per atom."]}, "run_times": {"this_calculation": ["VASP, vdW-DF-cx single point, 8 runs (light settings): from 14 s (3 atoms, 576 k-points) to 60 s (6 atoms, 288 k-points, spin-polarised) on 16 vCPUs, summing to 4.5 min.", "The learned potential PET-OMat, finite-difference Hessian to precondition DFT's relaxation, 2 runs (3 atoms): 8 s each on 4 vCPUs (Intel Xeon).", "VASP, vdW-DF-cx relaxation, 2 runs (3 atoms, 4 steps): 49 s (512 k-points) and 2.4 min (2,700 k-points) on 16 vCPUs.", "VASP, vdW-DF-cx single point with band energies (3 atoms, 1,125 k-points, bands at 256 k-points): 41 s on 16 vCPUs (AMD EPYC).", "Together these used 2.3 vCPU-hours."]}}